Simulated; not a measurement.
{"fragment": "Rh(CH2CHCH)(CO)2", "formula": "RhC5H4O2", "face": "MnP-type RhSi(011)", "about": "Part of a network of reactions for the thermal atomic layer deposition of RhSi on itself. The slab was cut from the crystal at rev-vdW-DF2's lattice (a = 5.570, b = 3.107, c = 6.393 Å), and is 7.0 Å thick, with its lowest 50% of atoms held and Si outermost. In rev-vdW-DF2 it had the lowest surface energy of 38 endings of 9 low-index faces that aren't polar, each in its smallest cell, at chemical potentials midway between those of the film's equilibria with its two neighbouring solids. In rev-vdW-DF2's tests of this slab with Cl, CO and an adatom, a finer k-mesh than the energies' moved an energy of adsorption by up to 0.02 eV (1.2%), and more held layers by 0.05 eV (3.8%), where the percentages are of those energies' mean size. The film is taken to be this form of the crystal, though it may grow in another, or be amorphous.", "method": "Plane-wave PAW DFT. rev-vdW-DF2 made the structures and vibrations, from starts that learned potentials proposed, and r²SCAN+rVV10, optB88-vdW and RPBE are single points on those structures. optB88-vdW is close kin to rev-vdW-DF2, so their agreement shows little, and RPBE has no dispersion, so it binds large fragments too weakly. A star marks what is adsorbed. Each fragment is alone in its cell on a clean face, where a film that grows is crowded and rough. Energies are electronic, with no zero-point energy unless they say so. The slab is Rh48Si48, with its lowest 48 atoms held, in a cell of 1.58 nm² by 25 Å, with a dipole correction. Its k-mesh is 2×2 shifted for structures and 2×2 shifted for energies, which are extrapolated from a Gaussian smearing of 0.2 eV. Each energy had a search for lower electronic states. rev-vdW-DF2's also tested for a magnet, and the other methods have spin only where it found one. Free molecules and solids were relaxed in rev-vdW-DF2 too, in cells and meshes of their own, and each method has one cutoff for them and the slab. Atoms count as bonded within 1.22 times the sum of their covalent radii plus 0.1 Å, and hollows of different stacking aren't told apart. Wavenumbers are with the slab held still, so by the reduced mass the stretch of a bond to one of its atoms is too low, by up to about half where that atom is much the lighter.", "search": "The learned potential PET-MAD relaxed 112 starts, which were made by docking it at random sites. It then tried 96 changes to the lowest. Another learned potential relaxed 144 more starts. DFT relaxed 3 of the proposed structures.", "known_errors": ["Against 9 binding energies of H, O and small molecules on Ru, Rh and Ir, derived from measurements, the mean absolute error was 0.33 eV (29% of the mean size) in rev-vdW-DF2, 0.49 (43%) in r²SCAN+rVV10, 0.33 (29%) in optB88-vdW and 0.29 (25%) in RPBE. In rev-vdW-DF2, all of them were too strong. RPBE's error is mostly that of NH₃ and two alkanes, which it binds too weakly or not at all. In rev-vdW-DF2, 7 differences between them of over 0.2 eV (0.61 on average) were 25% off, and 100% had the right sign. So rev-vdW-DF2 missed our pass mark (0.2 eV and 25%, with differences under 50% off and 85% right in sign). Trends between faces are barely tested. No measured case had a halogen, a precursor or a large ligand, or was on Mo or a compound.", "In all 26 whole reactions that were checked against tabulated enthalpies (of metal halides, carbonyls and RuO₄), all four methods put the way from the gaseous precursor to the film too far uphill, by a mean 1.6 to 1.9 eV a molecule (47% to 57% of the mean size). Their spread doesn't show this error, and how it's shared among the steps is unknown.", "A random 75 early fragments were searched again, about three times as hard and from another seed. In rev-vdW-DF2 that found a state over 0.1 eV lower (3% of a mean formation energy) in 6 of them, by at most 0.8 eV. The larger ones among them had had about 50 to 65 starts on PET-MAD, where later ones have 112."], "first_starts_that_became_something_else_on_PET-MAD": {"Rh(CO)2* + CH2CHCH*": 5, "Rh(CHCHCH2CO)(CO)*": 1, "Rh(CH2CHCH)(CO)* + CO*": 1}, "formation_energy_eV": {"reaction": "Rh(solid) + 5 CH4(g) + 2 H2O(g) → Rh(CH2CHCH)(CO)2* + 10 H2(g)", "rev-vdW-DF2": 5.13, "r²SCAN+rVV10": 5.77, "optB88-vdW": 5.0, "RPBE": 6.87, "range": "1.87 eV, 33% of their mean size (0.77 eV without RPBE)", "signs": "agree"}, "in_rev-vdW-DF2": {"bonded": "Rh to 4 Rh and 2 Si; C to 1 Rh and 1 Si; C to 1 Si; C to 1 Rh", "bonds_to_the_slab_Å": {"Rh1–Si(s)": [2.45, 2.68], "Rh1–Rh(s)": [2.73, 3.01, 3.01, 3.06], "C2–Si(s)": [1.9], "C2–Rh(s)": [2.27], "C6–Si(s)": [1.92], "C9–Rh(s)": [2.1]}, "own_bonds_Å": {"Rh1–C4": 2.35, "C2–C4": 1.45, "C4–C6": 1.52, "Rh1–C9": 1.98, "C9–O10": 1.18, "Rh1–C11": 1.87, "C11–O12": 1.16}, "bader_charge_e": -1.59, "bader_charges_e": {"Rh1": 0.17, "C2": -0.75, "C4": -0.05, "C6": -0.62, "C9": 0.81, "O10": -1.12, "C11": 0.96, "O12": -1.11}, "work_function_eV": {"clean": 4.84, "with_it": 4.97}, "d_band_centre_of_the_bonded_atoms_when_clean_eV": -2.06, "largest_move_of_a_slab_atom_Å": 0.26, "poses_and_their_eV_above_it_on_the_structures_mesh": [["Rh to 4 Rh and 2 Si; C to 1 Rh and 1 Si; C to 1 Si; C to 1 Rh", 0.0], ["Rh to 4 Rh and 2 Si; C to 1 Rh (×2); C to 1 Si", 0.1], ["Rh to 4 Rh and 2 Si; C to 1 Rh and 1 Si; C to 1 Si (×2); C to 1 Rh", 0.25]], "structure_Å": "Rh1 0.00 0.00 1.20; C2 0.00 -2.84 1.29; H3 -1.07 -2.81 1.53; C4 0.80 -1.99 2.14; H5 0.41 -1.89 3.16; C6 2.33 -2.05 2.09; H7 2.67 -3.02 2.51; H8 2.77 -1.26 2.71; C9 1.70 0.98 1.48; O10 2.28 1.59 2.31; C11 -0.83 0.38 2.84; O12 -1.29 0.65 3.87; Si(s) -0.11 0.02 -1.47; Rh(s) 0.07 2.36 -0.76; Rh(s) 0.54 -2.18 -0.81; Rh(s) -2.08 -1.18 -0.63; Rh(s) 2.11 0.38 -0.49; Si(s) -1.88 1.14 0.12; Si(s) 0.35 -4.39 0.25; Si(s) 2.81 -1.84 0.25"}, "run_times": ["a search for a fragment's poses with the learned potential PET-MAD (108 atoms): 662 s on 16 vCPUs (AMD EPYC).", "relaxations with a learned potential, and not DFT (108 atoms): 39 s on one shared H100.", "rev-vdW-DF2 relaxation of a slab, 4 runs (96 to 108 atoms): 34 to 390 s each on 16 vCPUs (AMD EPYC).", "rev-vdW-DF2 single point on a slab, with a search for lower electronic states, 4 runs (96 to 108 atoms): 30 to 2,281 s each on 16 vCPUs (AMD EPYC, Intel Xeon).", "r²SCAN+rVV10 single point on a slab, with a search for lower electronic states, 2 runs (96 to 108 atoms): 138 to 145 s each on 16 vCPUs (AMD EPYC).", "optB88-vdW single point on a slab, with a search for lower electronic states, 2 runs (96 to 108 atoms): 26 to 39 s each on 16 vCPUs (AMD EPYC).", "RPBE single point on a slab, with a search for lower electronic states, 2 runs (96 to 108 atoms): 19 to 35 s each on 16 vCPUs (AMD EPYC).", "rev-vdW-DF2 force constants of an adsorbate by finite differences in the DFT code, 2 runs (108 atoms): 685 to 811 s each on 16 vCPUs (AMD EPYC)."]}